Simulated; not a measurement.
{"formula": "La2Ni4RhSi3", "space_group": "P-4m2", "property": "orbital make-up of the electronic states", "method": {"name": "r²SCAN, with Löwdin's projections of the states", "program": "our DFT code", "known_error": "In our tests on 61 crystals, our DFT code and VASP agreed within 0.05 eV on a centre and 1 point on a share nine times in ten, but another choice of orbitals often changes a share by 10 to 60% of itself, and typically moves a centre by 0.1 eV, or by 0.3 for an early metal's d and 0.7 for a metal's p."}, "notes": ["Our DFT code projects the states on free atoms' orbitals, made orthogonal by Löwdin's method, and our own script averages over energy, so counts and shares are approximate.", "A shell's centre is the mean energy of the middle 80% of its filled states, over all its element's atoms, and its marks are the means around their 10% and 90% points. Its count includes its share of the bonds, so a formally empty shell has one too.", "Energies are from the Fermi level, and states are counted down to −12 eV, or −17 for La 5d and Si 3p. A shell may have gaps between its marks, so its centre is a mean and needn't be a level. Weight in a distant band can pull a mark far out, and the centre too.", "Densities of states are of both spins, and are converged to about 5%, except beside narrow peaks and in dips. Those at the Fermi level are averaged over about 0.1 eV, so beside a steep edge they take in its tail.", "The rest of the states lies in shells that aren't named, such as most elements' outer s, or in no orbital, as between the atoms. Most metals' empty p shells aren't projected on, so their neighbours' counts and shares take in part of that weight.", "The d shell of La is wide enough to take in part of the neighbours' states, so its weight in the filled states and at the Fermi level can be too high.", "The f shell of La is empty in the free atom, so its count is mixed in from other states, and its weight in the filled states and at the Fermi level depends much on the projection."], "values": {"filled_shells": {"La 5d": {"electrons_per_atom": 2.3, "centre_eV": -2.87, "lower_mark_eV": -7.5, "upper_mark_eV": -0.4}, "La 4f": {"electrons_per_atom": 0.2, "centre_eV": -1.98, "lower_mark_eV": -4.7, "upper_mark_eV": -0.2}, "Ni 3d": {"electrons_per_atom": 8.8, "centre_eV": -2.14, "lower_mark_eV": -3.5, "upper_mark_eV": -0.8}, "Rh 4d": {"electrons_per_atom": 8.4, "centre_eV": -2.55, "lower_mark_eV": -4.3, "upper_mark_eV": -0.4}, "Si 3p": {"electrons_per_atom": 3.0, "centre_eV": -3.33, "lower_mark_eV": -6.0, "upper_mark_eV": -0.7}}, "states_at_the_fermi_level_per_eV_per_atom": 0.81, "mean_states_per_eV_per_atom_in_ranges_from_the_fermi_level": {"−1.5 to 0 eV": 0.99, "−0.3 to 0 eV": 1.04, "0 to 0.3 eV": 0.71, "0 to 1.5 eV": 0.53}, "shares_at_the_fermi_level_percent": {"Ni 3d": 39, "Si 3p": 19, "Rh 4d": 16, "La 5d": 15, "La 4f": 2, "the rest": 9}, "states_at_the_fermi_level_per_eV_per_atom_of_its_element": {"La 5d": 0.6, "La 4f": 0.093, "Ni 3d": 0.79, "Rh 4d": 1.29, "Si 3p": 0.51}}, "structure": {"cell": {"a": 4.052, "c": 9.88}, "sites": [["La", "2g", 0, 0.5, 0.2522], ["Ni", "1a", 0, 0, 0], ["Ni", "1b", 0.5, 0.5, 0], ["Ni", "2g", 0, 0.5, 0.641], ["Rh", "1c", 0.5, 0.5, 0.5], ["Si", "1d", 0, 0, 0.5], ["Si", "2g", 0, 0.5, 0.8829]], "relaxed_in": "r²SCAN", "starting_structure": "a calculated one from the Alexandria database"}, "ground_state": {"method": "r²SCAN", "program": "our DFT code", "energy_above_hull_meV_per_atom": 126, "magnetic_order": "none"}, "notes_on_the_results": {"notes": ["Within 1.5 eV of the Fermi level the density of states, per eV and atom and averaged over about 0.1 eV, is highest (1.48) at −1.20 eV. Within 1.5 eV of the Fermi level it is lowest (0.31) at +1.05 eV."]}, "run_times": {"this_property": ["Our DFT code, r²SCAN single point with density of states (10 atoms, 324 k-points, 1,792-point k-mesh for the density of states): 45 s on 16 vCPUs (Intel Xeon)."]}}